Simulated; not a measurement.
{"formula": "YMgPt2Ga4", "space_group": "Amm2", "property": "plasma frequency and Fermi velocity", "method": {"name": "r²SCAN", "program": "The DFT code and BoltzTraP2 26.3.1", "known_error": "In our tests on 28 metals, its plasma frequencies missed the measured ones by 13% in the median and were mostly too high, most of all in the magnets Fe and FeSn, at 1.7 and 2.6 times the measured."}, "notes": ["BoltzTraP2 interpolated the bands from 642 irreducible k-points. The sums over the Fermi surface are at 300 K, without spin–orbit coupling. The plasma frequency is Drude's, unscreened. All electrons are taken to have one mean free path λ, which isn't calculated. Correlations that make electrons heavier are left out."], "values": {"plasma_frequency_eV": 4.89, "rms_fermi_velocity_1e5_m_per_s": 7.15, "resistivity_times_mean_free_path_1e-16_ohm_m2": 15.6, "lowest_plasma_frequency_eV": 4.35, "highest_plasma_frequency_eV": 5.63, "resistivity_times_mean_free_path_along_best_axis_1e-16_ohm_m2": 11.8, "resistivity_times_mean_free_path_along_worst_axis_1e-16_ohm_m2": 20.2}, "structure": {"cell": {"a": 6.834, "b": 4.225, "c": 9.827}, "sites": [["Y", "2a", 0, 0, 0], ["Mg", "2b", 0.5, 0, 0.1557], ["Pt", "2a", 0, 0, 0.2864], ["Pt", "2b", 0.5, 0, 0.872], ["Ga", "4c", 0.2046, 0, 0.7094], ["Ga", "4c", 0.306, 0, 0.4412]], "relaxed_in": "r²SCAN", "starting_structure": "a calculated one from the Open Quantum Materials Database"}, "ground_state": {"method": "r²SCAN", "program": "dft", "energy_above_hull_meV_per_atom": 15, "magnetic_order": "none"}, "notes_on_the_results": {"notes": ["The plasma frequency is 5.63 eV along b, 4.59 along c and 4.35 along a, with a root mean square of 4.89. On their own k-mesh, these sums have 0.32 states per eV and atom at the Fermi level.", "The resistivity times λ is 11.8 × 10⁻¹⁶ Ω m² along b, 17.4 along c and 20.2 along a, with a harmonic mean of 15.6."]}, "run_times": {"this_property": ["r²SCAN single point with band energies (8 atoms, 288 k-points, bands at 102 k-points): 25 s on 4 vCPUs (AMD EPYC).", "r²SCAN single point with band energies, 4 runs (8 atoms, 288 k-points): from 14 s (bands at 261 k-points) to 18 s (bands at 320 k-points) on 16 vCPUs (AMD EPYC), summing to 66 s.", "BoltzTraP2, band interpolation and Boltzmann transport, 3 runs (8 atoms, 5 bands): from 8 s (102 irreducible k-points) to 11 s (261 irreducible k-points) on 4 vCPUs (AMD EPYC), summing to 29 s.", "Together these used 21 vCPU-minutes."]}}